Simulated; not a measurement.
{"formula": "Li2ZnSnSe4", "space_group": "Pc", "property": "spin–orbit splittings at the band edges", "method": {"name": "r²SCAN with spin–orbit coupling", "program": "dft", "known_error": "In our tests on 11 semiconductors with no atom heavier than tellurium, r²SCAN's split-off energies were typically 5% under the measured ones (in Carrier and Wei, arXiv:cond-mat/0403409), while its gaps are usually too narrow, and its spin splittings have had only one test against measurement (Sakano et al., arXiv:1205.3005)."}, "notes": ["The bands, and so the gap, were made self-consistent with spin–orbit coupling, with no atom moved.", "The remaining notes are on the crystal's structure and ground state.", "The gap in r²SCAN is typically 20 to 30% too narrow, by our tests."], "structure": {"cell": {"a": 6.732, "b": 7.068, "c": 10.738, "beta": 128.78}, "sites": [["Li", "2a", 0, 0.1598, 0], ["Li", "2a", 0.2534, 0.335, 0.755], ["Zn", "2a", 0.7475, 0.3249, 0.2509], ["Sn", "2a", 0.4995, 0.1729, 0.5028], ["Se", "2a", 0.1166, 0.1822, 0.4982], ["Se", "2a", 0.382, 0.3277, 0.2515], ["Se", "2a", 0.6275, 0.1673, 0.0086], ["Se", "2a", 0.8689, 0.3455, 0.7507]], "relaxed_in": "r²SCAN", "starting_structure": "a measured one from the Crystallography Open Database"}, "values": {"r²SCAN_gap_without_the_coupling_eV": 2.07, "r²SCAN_gap_with_the_coupling_eV": 1.97, "valence_top_at": "Γ", "conduction_bottom_at": "Γ", "valence_split_off_energy_eV": 0.38, "valence_spin_splitting_meV": 0, "valence_spin_splitting_coefficient_α_eV_Å": 0.12, "conduction_spin_splitting_meV": 0, "conduction_spin_splitting_coefficient_α_eV_Å": "under 0.05"}, "measured": ["Measured: band gap 1.87 eV (monoclinic).", "Measured: band gap 2.0 eV (monoclinic).", "Measured: band gap 2.0 eV (powder, diffuse reflectance)."], "ground_state": {"method": "r²SCAN", "program": "dft", "energy_above_hull_meV_per_atom": 0, "magnetic_order": "none"}, "notes_on_the_results": {"notes": ["Without the coupling, the valence edge at Γ has three levels within 113 meV. With it, the second pair of levels there lies 67 meV lower than the first, and the third 417 meV lower. That fits one threefold level which the crystal field has split, with a split-off energy of 376 meV, though the levels' orbitals weren't examined.", "Without the coupling, the conduction edge isn't a threefold level that lies clear of the other bands, so it gets no split-off energy.", "Spins at the valence edge: the band's two branches lie within 1 meV of each other. Near Γ they part by 2αk, with a linear coefficient α of 0.12 eV Å along [0 1 0] and next to nothing across it. The spins keep mostly to one axis, along [1 0 1]. Their component along it makes up 100% of their squared length, with each direction of k weighted by its splitting squared. Rashba's pattern makes up 46% of the spins' squared length, with the same weights.", "Spins at the conduction edge: the band's two branches lie within 1 meV of each other. Near Γ they have no splitting that is linear in k, or one with a coefficient under 0.05 eV Å. The fit gives about 0.031, which is too small to be resolved here."]}, "run_times": {"this_property": ["r²SCAN+SOC single point with band energies (16 atoms, 36 k-points, with a search for the band edges over many further k-points): 2.3 min on 16 vCPUs (AMD EPYC)."]}}